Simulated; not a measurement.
{"formula": "Mg3Ni2Si3", "space_group": "Cmcm", "property": "relaxed structure and formation energy", "method": {"name": "r²SCAN", "program": "dft", "known_error": "On alloys and other crystals with few anions or none in our tests, it missed measured formation enthalpies by 0.05 eV per atom and volumes by 1.5% on average. Its competing phases and elements may have used any of our builds. Put on one zero, their energies agreed within 0.13 meV per atom in nine of ten, but about one magnetic run in fifty ended in another state."}, "notes": ["A learned potential took the relaxation's first steps, and DFT finished it. No distortion of lower symmetry was looked for, except any that an order of spins or orbitals brings, so the crystal may be unstable against one.", "The hull is built from a list of measured and predicted phases of these elements, in the same method. Most of those were relaxed by a learned potential and then loosely by DFT, which in a few left the potential's cell as it was.", "In our tests the cohesive energies of 22 transition metals missed by 0.4 eV per atom on average, and a compound carries its elements' errors in proportion.", "The states at the Fermi level are averaged over about 0.1 eV.", "A label such as Mg1 counts that element's sites, in the structure's order.", "The formation energy is relative to hcp Mg, ferromagnetic fcc Ni and diamond Si.", "Our list of phases has no other structure of this formula, so none was compared."], "structure": {"cell": {"a": 3.969, "b": 9.447, "c": 12.873}, "sites": [["Mg", "4c", 0, 0.1312, 0.25], ["Mg", "8f", 0, 0.4208, 0.1158], ["Ni", "8f", 0, 0.2893, 0.5953], ["Si", "4c", 0, 0.835, 0.25], ["Si", "8f", 0, 0.1205, 0.0362]], "relaxed_in": "r²SCAN", "before_relaxation": {"source": "a guess, made by putting other elements into a known structure and scaling its cell", "space_group": "Cmcm", "cell": {"a": 4.07, "b": 9.599, "c": 13.355}, "sites": [["Mg", "4c", 0, 0.14, 0.25], ["Mg", "8f", 0, 0.4246, 0.1159], ["Ni", "8f", 0, 0.2886, 0.6018], ["Si", "4c", 0, 0.8481, 0.25], ["Si", "8f", 0, 0.1259, 0.0377]]}}, "values": {"formation_energy_eV_per_atom": -0.346, "energy_above_hull_meV_per_atom": 18, "cohesive_energy_eV_per_atom": 3.9, "band_gap_eV": 0.0, "states_at_fermi_level_per_eV_per_atom": 0.34, "unenhanced_sommerfeld_coefficient_mJ_per_K2_per_mol_of_atoms": 0.8, "density_g_per_cm3": 3.78, "volume_Å3_per_atom": 15.08, "magnetic_order": "none", "dimensions_of_bonding": 3, "is_polar": false, "nearest_neighbours_Å": {"Ni–Si": 2.29, "Mg–Ni": 2.75, "Mg–Si": 2.75}, "neighbours": {"Mg1": "5 Si (2 at 2.75, 2 at 2.76 and 1 at 2.80 Å), 4 Ni at 2.91 Å and 6 Mg (2 at 3.24 and 4 at 3.30 Å)", "Mg2": "4 Ni (1 at 2.75, 2 at 2.82 and 1 at 2.99 Å), 7 Si at 2.75 to 3.02 Å and 5 Mg at 3.24 to 3.46 Å", "Ni": "4 Si (2 at 2.29, 1 at 2.31 and 1 at 2.32 Å) and 6 Mg at 2.75 to 2.99 Å", "Si1": "2 Ni at 2.31 Å (119° apart) and 7 Mg (4 at 2.75, 2 at 2.76 and 1 at 2.80 Å)", "Si2": "3 Ni (2 at 2.29 and 1 at 2.32 Å), 1 Si at 2.46 Å and 6 Mg at 2.75 to 3.02 Å"}, "shortest_distances_of_other_pairs_Å": {"Ni–Ni": 3.24}, "lowest_mixture_of_other_formulas": [{"formula": "MgNiSi", "space_group": "Pnma", "share_of_atoms": 0.609, "formation_energy_eV_per_atom": -0.431, "structure_is_by_analogy": true}, {"formula": "Mg2Si", "space_group": "Fm-3m", "share_of_atoms": 0.234, "formation_energy_eV_per_atom": -0.204, "structure_is_from": "the Materials Project"}, {"formula": "MgNi3Si6", "space_group": "R-3m", "share_of_atoms": 0.156, "formation_energy_eV_per_atom": -0.349, "structure_is_by_analogy": true}], "energy_above_that_mixture_meV_per_atom": 18}, "notes_on_the_results": {"notes": ["No lower state came from starting with parallel or opposed spins."]}, "run_times": {"relaxation_and_ground_state": ["The learned potential PET-OMat, first guess at the structure, which DFT may not use (16 atoms): 10 s on 4 vCPUs (AMD EPYC).", "r²SCAN single point, 2 runs (16 atoms): 16 s (180 k-points, light settings) and 19 s (40 k-points, spin-polarised) on 4 vCPUs (AMD EPYC).", "r²SCAN single point, 9 runs: from 8 s to 19 s (both of those: 16 atoms, 180 k-points, spin-polarised, light settings) on 16 vCPUs (AMD EPYC), summing to 2.1 min.", "r²SCAN relaxation, 2 runs (16 atoms): 12 s (160 k-points, 5 steps) and 18 s (480 k-points, 4 steps) on 16 vCPUs (AMD EPYC).", "r²SCAN single point with band energies (16 atoms, 240 k-points, bands at 198 k-points): 19 s on 16 vCPUs (AMD EPYC).", "Together these used 49 vCPU-minutes."]}}